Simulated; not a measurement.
{"formula": "Nb2S", "space_group": "P4/nmm", "property": "electric field gradients and quadrupole couplings", "method": {"name": "r²SCAN+rVV10", "program": "dft", "known_error": "In our tests on 74 crystals, 83 quadrupole couplings of various elements lay typically 10% from the measured ones, and within 25% four times in five, though small ones can be far off."}, "notes": ["The gradients are for atoms at rest. Vzz is the tensor's principal value of largest size. A coupling is the size of eQVzz/h, for the isotope's tabulated quadrupole moment Q (Stone, IAEA, INDC(NDS)-0833, 2021). A site's number counts its element's sites in the structure's order."], "caution": "Some of these results are doubtful; see the notes after them.", "values": {"sites": {"Nb1": {"Vzz_1e21_V_per_m2": 5.84, "asymmetry": 0.0, "Vzz_axis": "along c (towards a neighbouring S)", "isotope": "93Nb", "quadrupole_coupling_size_MHz": 45.2, "highest_NQR_line_MHz": 7.53}, "Nb2": {"Vzz_1e21_V_per_m2": 1.26, "asymmetry": 0.0, "Vzz_axis": "along c", "isotope": "93Nb", "quadrupole_coupling_size_MHz": 9.77, "highest_NQR_line_MHz": 1.63}, "S": {"Vzz_1e21_V_per_m2": 1.13, "asymmetry": 0.0, "isotope": "33S", "quadrupole_coupling_size_MHz": 1.89, "highest_NQR_line_MHz": 0.944}}}, "structure": {"origin_choice": 2, "cell": {"a": 3.337, "c": 9.249}, "sites": [["Nb", "2c", 0.25, 0.25, 0.0832], ["Nb", "2c", 0.25, 0.25, 0.729], ["S", "2c", 0.25, 0.25, 0.3704]], "relaxed_in": "r²SCAN+rVV10", "starting_structure": "a guess, made by putting other elements into a structure that a learned potential had relaxed, and scaling its cell"}, "ground_state": {"method": "r²SCAN+rVV10", "program": "dft", "energy_above_hull_meV_per_atom": 33, "magnetic_order": "none"}, "notes_on_the_results": {"notes": ["At Nb2, a coarser mesh of k-points changes the gradient by 7%.", "By Löwdin's projections, Nb1's d orbitals hold 4.27 electrons, and dxy + dx²−y² − (dxz + dyz)/2 − dz² is +0.01, with z along the axis of Vzz; Nb2's d orbitals hold 4.26 electrons, and dxy + dx²−y² − (dxz + dyz)/2 − dz² is −0.21, with z along the axis of Vzz. These counts move charge from anions to cations, so they compare only between sites with like neighbours, and to about 0.03 electron. A positive imbalance makes Vzz more positive, but uneven p orbitals, which aren't counted, often outweigh it.", "At S, a coarser mesh of k-points may change the gradient by up to a quarter, or by 0.04 × 10²¹ V/m² where it is small.", "The remaining notes are on the crystal's structure and ground state.", "The crystal's relaxation moved far from the starting structure.", "Another structure of this formula, one built by analogy in space group C2/m, lies 9 meV per atom below the crystal."]}, "run_times": {"this_property": ["r²SCAN+rVV10 single point with electric field gradients (6 atoms, 3,888 k-points): 12 s on 16 vCPUs (AMD EPYC).", "r²SCAN+rVV10 single point with electric field gradients (6 atoms, 1,800 k-points): 14 s on 4 vCPUs (AMD EPYC).", "r²SCAN+rVV10 single point (6 atoms, 864 k-points): 19 s on 4 vCPUs (AMD EPYC).", "Together these used 5.4 vCPU-minutes."]}}